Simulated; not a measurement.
{"formula": "MgMnGe", "space_group": "Pnma", "property": "relaxed structure and formation energy", "method": {"name": "r²SCAN", "program": "dft", "known_error": "On magnetic metals in our tests, it missed measured formation enthalpies by 0.08 eV per atom and volumes by 2% on average. Its competing phases and elements may have used any of our builds. Put on one zero, their energies agreed within 0.13 meV per atom in nine of ten, but about one magnetic run in fifty ended in another state."}, "notes": ["A learned potential took the relaxation's first steps, and DFT finished it. No distortion of lower symmetry was looked for, except any that an order of spins or orbitals brings, so the crystal may be unstable against one.", "The hull is built from a list of measured and predicted phases of these elements, in the same method. Most of those were relaxed by a learned potential and then loosely by DFT, which in a few left the potential's cell as it was.", "In our tests the cohesive energies of 22 transition metals missed by 0.4 eV per atom on average, and a compound carries its elements' errors in proportion.", "The states at the Fermi level are averaged over about 0.1 eV.", "The formation energy is relative to hcp Mg, antiferromagnetic δ-Mn (lower in r²SCAN than its usual form) and diamond Ge.", "r²SCAN can give a metal moments that are too large, or that the real one lacks, and can choose the wrong order.", "r²SCAN's large moments on Mn made several metals' volumes over 5% too large in our tests."], "values": {"formation_energy_eV_per_atom": -0.266, "energy_above_hull_meV_per_atom": 36, "cohesive_energy_eV_per_atom": 3.21, "band_gap_eV": 0.0, "states_at_fermi_level_per_eV_per_atom": 0.18, "unenhanced_sommerfeld_coefficient_mJ_per_K2_per_mol_of_atoms": 0.43, "density_g_per_cm3": 4.81, "volume_Å3_per_atom": 17.49, "magnetic_order": "antiferromagnetic", "kind_of_order_is_decided_in_this_method": true, "net_moment_μB_per_formula_unit": 0.0, "dimensions_of_bonding": 3, "is_polar": false, "nearest_neighbours_Å": {"Mn–Ge": 2.55, "Mg–Ge": 2.79}, "neighbours": {"Mg": "5 Ge (1 at 2.79, 2 at 2.86 and 2 at 2.91 Å), 6 Mn at 3.00 to 3.20 Å and 2 Mg at 3.37 Å", "Mn": "4 Ge (1 at 2.55, 2 at 2.56 and 1 at 2.57 Å), 2 Mn at 2.89 Å and 6 Mg at 3.00 to 3.20 Å", "Ge": "4 Mn (1 at 2.55, 2 at 2.56 and 1 at 2.57 Å) and 5 Mg (1 at 2.79, 2 at 2.86 and 2 at 2.91 Å)"}, "shortest_distances_of_other_pairs_Å": {"Ge–Ge": 3.89}, "lowest_mixture_of_other_formulas": [{"formula": "Mg2Ge", "space_group": "Fm-3m", "share_of_atoms": 0.5, "formation_energy_eV_per_atom": -0.351, "structure_is_from": "the Materials Project"}, {"formula": "Mn5Ge3", "space_group": "P6_3/mcm", "share_of_atoms": 0.267, "formation_energy_eV_per_atom": -0.193, "structure_is_from": "the Materials Project"}, {"formula": "Mn5Ge2", "space_group": "Ibam", "share_of_atoms": 0.233, "formation_energy_eV_per_atom": -0.169, "structure_is_from": "the Materials Project"}], "energy_above_that_mixture_meV_per_atom": 1}, "measured": ["Measured on MgMnGe (P4/nmm): volume 17.14 Å³/atom (diffraction).", "Measured on MgMnGe (P4/nmm): volume 17.21 Å³/atom (diffraction)."], "structure": {"cell": {"a": 6.791, "b": 4.081, "c": 7.572}, "sites": [["Mg", "4c", 0.0255, 0.25, 0.176], ["Mn", "4c", 0.1356, 0.25, 0.5595], ["Ge", "4c", 0.2648, 0.25, 0.8758]], "relaxed_in": "r²SCAN", "before_relaxation": {"source": "a guess, made by putting other elements into another crystal's structure, and relaxing or resizing it with learned potentials", "space_group": "Pnma", "cell": {"a": 6.884, "b": 4.043, "c": 7.521}, "sites": [["Mg", "4c", 0.0226, 0.25, 0.1796], ["Mn", "4c", 0.1329, 0.25, 0.5593], ["Ge", "4c", 0.2635, 0.25, 0.877]]}}, "notes_on_the_results": {"notes": ["The crystal lies 36 meV per atom above another structure of this formula, a measured one (COD 1539680) in space group P4/nmm. That structure has a formation energy of −0.302 eV per atom and 17.5 Å³ per atom, and is listed with 6 atoms in its primitive cell. On its own mesh of k-points, that structure's gap is zero in r²SCAN.", "The relaxed crystal is itself among the listed phases, one built by analogy with a form of MgNiGe.", "It has no gap, as the valence and conduction bands overlap, by at least 0.33 eV."]}, "run_times": {"relaxation_and_ground_state": ["The learned potential PET-OMat, first guess at the structure, which DFT may not use (12 atoms): 10 s on 4 vCPUs (AMD EPYC).", "r²SCAN single point (12 atoms, 54 k-points, spin-polarised): 28 s on 4 vCPUs (Intel Xeon).", "r²SCAN single point, 17 runs (spin-polarised): from 5 s (12 atoms, 240 k-points, light settings) to 44 s (24 atoms, 120 k-points, light settings) on 16 vCPUs, summing to 5.0 min.", "r²SCAN relaxation, 3 runs (12 atoms, spin-polarised): from 16 s (450 k-points, 5 steps) to 37 s (200 k-points, 6 steps) on 16 vCPUs, summing to 83 s.", "r²SCAN single point with band energies, 3 runs (12 atoms, 450 k-points, spin-polarised): from 54 s (bands at 18 k-points) to 1.9 min (bands at 602 k-points) on 16 vCPUs (Intel Xeon), summing to 4.0 min.", "Together these used 2.8 vCPU-hours."]}}